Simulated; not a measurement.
{"series": "Selective deposition: each precursor, with no inhibitor, on two surfaces. The first is bare Ru(0001), and the second is bare amorphous HfO₂", "what_changes": "the precursor", "about": "These values are gathered from the members' own records, and the series may have further members that aren't given here. A pair of members is compared in the methods that have both. The methods disagree on it if two put it in opposite orders, each by more than any stated margin, and it's otherwise too close to tell if one is within that margin. Signs are counted likewise. A percentage is null where the mean size is within the margin. Agreement between methods doesn't show that they're right.", "quantities": [{"quantity": "log₁₀ of the precursor's uptake on the first surface over that on the second, at 250 °C", "methods_and_checks": ["Plane-wave PAW DFT, on periodic slabs. Learned potentials quenched any glass and proposed the poses and paths, and r²SCAN+rVV10 refined the lowest, so it gives the structures, bond lengths and charges. The other functionals' energies are single points on those structures, with hybrids only where the slab has a gap. A lower pose or path may exist, and only a few sorts of first reaction were searched. Rates are by transition-state theory, with the precursor at 10 Pa, and some vibrations only estimated. They can't exceed the collisions, so methods that reach that limit agree whatever their barriers. The precursor's uptake is how often an empty site gains it for at least a second. Where the bound molecule stays that long, every collision is assumed to count, less any that a calculated saddle before that state turns back. Otherwise it's the collisions times the chance of its likeliest reaction that leaves its central atom there. It has a range where a product can fall back or carry that atom off, or where the whole molecule, if it ignored its neighbours, would fill most sites but leaves within a second, as the further step that uses that state up takes a second or no time. Where r²SCAN+rVV10 has a by-product leave within that second, its calculated exit is the further step, and gives no range. A method that gives a member such a range has no value for it, so the tallies leave it out, and can overstate the agreement. An H that splits off on a metal is assumed not to return. rev-vdW-DF2 and optB88-vdW are close kin, so their agreement shows little. A star marks what is bound to the surface, and ·H a molecule or ligand that has taken up a hydrogen. This method's transition states missed our check against measurements: r²SCAN+rVV10 put 18 of 19, mostly of small molecules on silicon and metals, lower against the gas than experiments do, and was off by 0.38 eV on average (76% of their mean size, or 3.7 decades in a rate at 250 °C), and rev-vdW-DF2 by 0.30 eV (59%). A second check judged r²SCAN+rVV10's mean errors by pass marks that we fixed beforehand. Its measurements are mostly of small molecules, and its desorptions mostly of weakly bound ones, near 200 K. The 55 free-energy barriers to desorption from metals were 22% off, mostly too high, which passes, but is no better than guessing one value for all (rev-vdW-DF2 was 30% off, mostly too low, and misses). Without Au and Ag r²SCAN+rVV10's error is 32%, which would miss. The 31 on bare oxides and graphite were 18% off, which passes (rev-vdW-DF2 was 29% off, and misses). The 20 prefactors of desorption were 1.5 decades off, mostly too high, which only just passes, but is no better than guessing one value for all. The 16 free-energy barriers to a first reaction on metals were 26% off, mostly too low, which misses (rev-vdW-DF2 was 26% off, mostly too low, and misses). The 14 free-energy barriers to a layer's decomposition on metals were 51% off, mostly too high, which misses, and is no better than guessing one value for all (rev-vdW-DF2 was 50% off, and misses). The worst was four times too high, in a perfect layer that left its fragments no free site, and 3 more layers gave no value. The 10 chances that a precursor reacts at a collision were 4.2 decades off, too high in 8, which misses, and is no better than guessing one value for all (rev-vdW-DF2 was 4.0 decades off, too high in 8, and misses). About half of those references are our estimates from the dose that saturates a face, whereas the calculation is for its best site. The 12 chances that H₂ or CH₄ reacts at a collision with a metal were 1.6 decades off, too high in 12, which passes (rev-vdW-DF2 was 1.0 decades off, too high in 10, and passes). The 43 full layers' densities were 27% off, which misses. On metals the outcome was right for 42 of 43 molecules that react on heating, and 18 of 27 that leave whole, which misses. Another 5 of its slowest cases hadn't ended. No rate was checked for a precursor of Mo, Ru or Hf, on a native oxide, or for any precursor on a layer. Such calculations failed our test of whether they predict a measured selectivity. A kinetic rule, which we fixed beforehand, turned their energies into a call of growth on one surface, on the other, or with no selectivity. It was right for 22 of 50 published cases (44%), where always saying “no selectivity” is right for 25. Of the 25 selective cases it got 6 and had 3 backwards, and it called 9 of the other 25 selective. Where all the functionals agreed it was right for 19 of 38. On 24 further cases it got 11, as does that same guess. This tests the slabs, the energies and that rule together, and says nothing of any one energy's accuracy. The simpler comparisons of rates that are given here weren't tested themselves, and neither they nor the methods' agreement should be read as a forecast of whether or where a film grows. Each surface is one small, ideal patch, which is taken to stay as it is. A rate is that of the most reactive site that was found, however scarce, so a face with few such sites can seem as reactive as one with many. Steps, grain boundaries, dirt, later reactions, the precursor's decomposition in the gas and the growth of nuclei are left out, so a ratio of first steps' rates isn't a film's selectivity."], "members": [{"member": "Ru(EtCp)₂ [bis(ethylcyclopentadienyl)ruthenium]", "note": "By r²SCAN+rVV10, on Ru(0001) the precursor binds by 3.2 eV and stays, and is assumed to be taken up at every collision, which is an upper limit, as any barrier on its way in is left out. On Ru(0001) its bound state already has a bond far longer than in the gas, and so is partly reacted. On bare HfO₂ the precursor is taken up by reacting (Ru(EtCp)₂ → Ru(EtCp)* + EtCp*), at about 10^-10 s⁻¹, or at about 10^4 s⁻¹ if the whole molecule, which fills most sites but leaves within a second, is used up at once. On bare HfO₂ that reaction may have an easier way than the one that is given, so the rate may be too low. Its calculated uptake is left undecided between the two by r²SCAN+rVV10 and optB88-vdW, but at least tenfold faster on Ru(0001) by rev-vdW-DF2. Its binding on Ru(0001) has these doubts. The bound molecule comes within 2.3 Å of its periodic image, so its energy includes that contact. The bound molecule has a bond far longer than in the gas (Ru–C, by 114%), so it's only loosely called whole. Its binding, and the barriers that count from it, are those of a molecule that has already opened or partly come apart. Its binding on bare HfO₂ has these doubts. The bound molecule comes within 2.7 Å of its periodic image, so its energy includes that contact. Its reaction on bare HfO₂ has these doubts. Another proposed path, which might be lower, came to nothing in DFT. Its reaction energy is that of a lower form of the product, to which no way was calculated.", "rev-vdW-DF2": 16.7}, {"member": "Ru(PhEt)(Et-chd) [(1-ethyl-1,4-cyclohexadiene)(ethylbenzene)ruthenium]", "note": "By r²SCAN+rVV10, on Ru(0001) the precursor binds by 3.4 eV and stays, and is assumed to be taken up at every collision, which is an upper limit, as any barrier on its way in is left out. On Ru(0001) its bound state already has a bond far longer than in the gas, and so is partly reacted. On bare HfO₂ the precursor is taken up by reacting (Ru(PhEt)(Et-chd) → Ru(PhEt)* + Et-chd), at about 10^1 s⁻¹, or at about 10^4 s⁻¹ if the whole molecule, which fills most sites but leaves within a second, is used up at once. On bare HfO₂ that uptake is an empty site's, but most sites hold the whole molecule, and so react at about 10^0 s⁻¹. On bare HfO₂ that reaction may have an easier way than the one that is given, so the rate may be too low. Its calculated uptake is left undecided between the two by r²SCAN+rVV10 and optB88-vdW, but at least tenfold faster on Ru(0001) by rev-vdW-DF2. It's over 1 s⁻¹ on both by r²SCAN+rVV10 and optB88-vdW. Its binding on Ru(0001) has these doubts. The bound molecule comes within 2.3 Å of its periodic image, so its energy includes that contact. The bound molecule has a bond far longer than in the gas (Ru–C, by 91%), so it's only loosely called whole. Its binding, and the barriers that count from it, are those of a molecule that has already opened or partly come apart. Its binding on bare HfO₂ has these doubts. Its reaction on bare HfO₂ has these doubts. On its path the molecule comes near its periodic image, so the values include that contact.", "rev-vdW-DF2": 6.5}, {"member": "Ru(dmbd)(CO)₃ [tricarbonyl(2,3-dimethylbutadiene)ruthenium]", "note": "By r²SCAN+rVV10, on Ru(0001) the precursor binds by 4.1 eV and stays, and is assumed to be taken up at every collision, which is an upper limit, as any barrier on its way in is left out. On bare HfO₂ the precursor is taken up by reacting (Ru(dmbd)(CO)₃ → RuC₉H₁₀O₃*, with new covalent bonds), at about 10^-1 s⁻¹, or at about 10^4 s⁻¹ if that product, which can fall back, is used up at once. Its calculated uptake is left undecided between the two by r²SCAN+rVV10, but at least tenfold faster on Ru(0001) by rev-vdW-DF2 and optB88-vdW."}, {"member": "Ru(tmm)(CO)₃ [tricarbonyl(trimethylenemethane)ruthenium]", "note": "By r²SCAN+rVV10, on Ru(0001) the precursor binds by 4.2 eV and stays, and is assumed to be taken up at every collision, which is an upper limit, as any barrier on its way in is left out. On Ru(0001) its bound state already has a bond far longer than in the gas, and so is partly reacted. On bare HfO₂ the precursor is taken up by reacting (Ru(tmm)(CO)₃ → RuC₇H₆O₃*, with new covalent bonds), at about 10^-1 s⁻¹, or at about 10^4 s⁻¹ if that product, which can fall back, is used up at once. Its calculated uptake is left undecided between the two by all 3 methods. Its binding on Ru(0001) has these doubts. The bound molecule has a bond far longer than in the gas (Ru–C, by 61%), so it's only loosely called whole. Its binding, and the barriers that count from it, are those of a molecule that has already opened or partly come apart. Its binding on bare HfO₂ has these doubts. The bound molecule has a bond far longer than in the gas (Ru–C, by 69%), so it's only loosely called whole. Its binding, and the barriers that count from it, are those of a molecule that has already opened or partly come apart."}, {"member": "RuO₄ [ruthenium tetroxide]", "note": "By r²SCAN+rVV10, on Ru(0001) the precursor binds by 4.8 eV and stays, and is assumed to be taken up at every collision, which is an upper limit, as any barrier on its way in is left out. On bare HfO₂ the precursor soon desorbs, and has no reaction, as far as our few DFT runs show, that leaves its central atom there. Its binding on Ru(0001) has these doubts. The search for poses also met a reacted state (RuO₄ → RuO₂* + O* + O*) at about -6.7 eV in r²SCAN+rVV10, below the bound molecule and every product on the surface that is given. No path to it is given, so the molecule may be held more firmly than these values and rates suggest. One of its paths starts from a minimum at about -5.3 eV in r²SCAN+rVV10, which lies below the bound molecule but wasn't counted as whole. A molecule that settles there is held more firmly, and may face higher barriers, than is given."}]}, {"quantity": "the precursor's binding energy on the first clean surface less that on the second, in eV, which is negative where the first binds it more strongly", "methods_and_checks": ["Plane-wave PAW DFT, on periodic slabs. Learned potentials quenched any glass and proposed the poses and paths, and r²SCAN+rVV10 refined the lowest, so it gives the structures, bond lengths and charges. The other functionals' energies are single points on those structures, with hybrids only where the slab has a gap. A lower pose or path may exist, and only a few sorts of first reaction were searched. This method's transition states missed our check against measurements: r²SCAN+rVV10 put 18 of 19, mostly of small molecules on silicon and metals, lower against the gas than experiments do, and was off by 0.38 eV on average (76% of their mean size, or 3.7 decades in a rate at 250 °C), and rev-vdW-DF2 by 0.30 eV (59%). A second check judged r²SCAN+rVV10's mean errors by pass marks that we fixed beforehand. Its measurements are mostly of small molecules, and its desorptions mostly of weakly bound ones, near 200 K. The 55 free-energy barriers to desorption from metals were 22% off, mostly too high, which passes, but is no better than guessing one value for all (rev-vdW-DF2 was 30% off, mostly too low, and misses). Without Au and Ag r²SCAN+rVV10's error is 32%, which would miss. The 31 on bare oxides and graphite were 18% off, which passes (rev-vdW-DF2 was 29% off, and misses). The 20 prefactors of desorption were 1.5 decades off, mostly too high, which only just passes, but is no better than guessing one value for all. The 16 free-energy barriers to a first reaction on metals were 26% off, mostly too low, which misses (rev-vdW-DF2 was 26% off, mostly too low, and misses). The 14 free-energy barriers to a layer's decomposition on metals were 51% off, mostly too high, which misses, and is no better than guessing one value for all (rev-vdW-DF2 was 50% off, and misses). The worst was four times too high, in a perfect layer that left its fragments no free site, and 3 more layers gave no value. The 10 chances that a precursor reacts at a collision were 4.2 decades off, too high in 8, which misses, and is no better than guessing one value for all (rev-vdW-DF2 was 4.0 decades off, too high in 8, and misses). About half of those references are our estimates from the dose that saturates a face, whereas the calculation is for its best site. The 12 chances that H₂ or CH₄ reacts at a collision with a metal were 1.6 decades off, too high in 12, which passes (rev-vdW-DF2 was 1.0 decades off, too high in 10, and passes). The 43 full layers' densities were 27% off, which misses. On metals the outcome was right for 42 of 43 molecules that react on heating, and 18 of 27 that leave whole, which misses. Another 5 of its slowest cases hadn't ended. No rate was checked for a precursor of Mo, Ru or Hf, on a native oxide, or for any precursor on a layer. These are calculated steps on ideal slabs, and no forecast of whether or where a film grows, even where the methods agree. A rule that we built on such steps called 22 of 50 published cases of selective deposition rightly (44%), where always saying “no selectivity” gets 25."], "members": [{"member": "Ru(EtCp)₂ [bis(ethylcyclopentadienyl)ruthenium]", "note": "Its binding on Ru(0001) has these doubts. The bound molecule comes within 2.3 Å of its periodic image, so its energy includes that contact. The bound molecule has a bond far longer than in the gas (Ru–C, by 114%), so it's only loosely called whole. Its binding, and the barriers that count from it, are those of a molecule that has already opened or partly come apart. Its binding on bare HfO₂ has these doubts. The bound molecule comes within 2.7 Å of its periodic image, so its energy includes that contact.", "r²SCAN+rVV10": -1.65, "rev-vdW-DF2": -1.47, "optB88-vdW": -1.13}, {"member": "Ru(PhEt)(Et-chd) [(1-ethyl-1,4-cyclohexadiene)(ethylbenzene)ruthenium]", "note": "Its binding on Ru(0001) has these doubts. The bound molecule comes within 2.3 Å of its periodic image, so its energy includes that contact. The bound molecule has a bond far longer than in the gas (Ru–C, by 91%), so it's only loosely called whole. Its binding, and the barriers that count from it, are those of a molecule that has already opened or partly come apart. Its binding on bare HfO₂ has these doubts. ", "r²SCAN+rVV10": -1.66, "rev-vdW-DF2": -1.41, "optB88-vdW": -1.07}, {"member": "Ru(dmbd)(CO)₃ [tricarbonyl(2,3-dimethylbutadiene)ruthenium]", "r²SCAN+rVV10": -2.78, "rev-vdW-DF2": -2.47, "optB88-vdW": -1.92}, {"member": "Ru(tmm)(CO)₃ [tricarbonyl(trimethylenemethane)ruthenium]", "note": "Its binding on Ru(0001) has these doubts. The bound molecule has a bond far longer than in the gas (Ru–C, by 61%), so it's only loosely called whole. Its binding, and the barriers that count from it, are those of a molecule that has already opened or partly come apart. Its binding on bare HfO₂ has these doubts. The bound molecule has a bond far longer than in the gas (Ru–C, by 69%), so it's only loosely called whole. Its binding, and the barriers that count from it, are those of a molecule that has already opened or partly come apart.", "r²SCAN+rVV10": -2.93, "rev-vdW-DF2": -2.71, "optB88-vdW": -2.09}, {"member": "RuO₄ [ruthenium tetroxide]", "note": "Its binding on Ru(0001) has these doubts. The search for poses also met a reacted state (RuO₄ → RuO₂* + O* + O*) at about -6.7 eV in r²SCAN+rVV10, below the bound molecule and every product on the surface that is given. No path to it is given, so the molecule may be held more firmly than these values and rates suggest. One of its paths starts from a minimum at about -5.3 eV in r²SCAN+rVV10, which lies below the bound molecule but wasn't counted as whole. A molecule that settles there is held more firmly, and may face higher barriers, than is given.", "r²SCAN+rVV10": -3.26, "rev-vdW-DF2": -2.92, "optB88-vdW": -2.82}]}]}